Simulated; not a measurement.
{"formula": "Ba2AgAl2", "space_group": "C2/c", "property": "optical response and colour of a metal", "method": {"name": "r²SCAN", "program": "dft", "known_error": "In our tests on 21 metals, its reflectance near 633 nm missed the measured one by 4 percentage points in the median, but by 19 to 28 in copper, TiN and AuAl₂, and in an earlier test by 38 in VN."}, "notes": ["The spectrum is that of independent particles, without local fields or spin–orbit coupling. The free electrons' damping isn't calculated, but taken as 0.1 eV. The transitions between bands are smeared by 0.1 eV, and their lifetimes, which would smooth peaks and dips, are left out.", "A reflectance is a flat surface's at normal incidence, and the colour is that of its mirror reflection in daylight. They and ε are means over polarisations. The film is free-standing and has that mean ε, and the sunlight is AM1.5G. The sphere is far smaller than the wavelength, and a value for a range is a mean over photon energy. The dip is the lowest clear local minimum from 390 to 750 nm, and its place is only rough.", "r²SCAN puts the filled d bands of Ag too high, so any transitions from them begin too low, in a true metal by some tenths of an eV.", "The lowest plasmon is taken as the first energy at which ε₁ rises through zero with an ε₂ under 2, or under 5 if that zero is sharp. The strongest peak of energy loss can lie far higher. Over 8 eV ε₁ often grazes zero, so the plasmon can be many eV wide, and another zero could have counted. Its energy hasn't been tested against measurement."], "structure": {"cell": {"a": 11.526, "b": 7.704, "c": 7.697, "beta": 112.97}, "sites": [["Ba", "8f", 0.1917, 0.0156, 0.4801], ["Ag", "4e", 0, 0.6605, 0.25], ["Al", "8f", 0.0435, 0.3523, 0.11]], "relaxed_in": "r²SCAN", "starting_structure": "a calculated one from the Alexandria database"}, "values": {"unscreened_plasma_energy_of_free_electrons_eV": 2.1, "least_unscreened_plasma_energy_over_polarisations_eV": 1.64, "polarisation_of_plasmon_and_onset": "in the direction in which the crystal conducts best", "lowest_plasmon_eV": 9.34, "interband_onset_eV": null, "reflectance_percent": {"450 nm": 48, "550 nm": 52, "633 nm": 51, "650 nm": 52}, "permittivity_at_633_nm": {"ε1": -0.34, "ε2": 17}, "dip_in_reflectance": {"wavelength_nm": 410, "reflectance_percent": 47}, "interband_ε2": {"0.5 eV": 29, "0.75 eV": 31, "1 eV": 24, "1.25 eV": 21, "1.5 eV": 21, "2 eV": 16, "3 eV": 10, "5 eV": 3.7}, "plasmonic_quality_−ε1/ε2_at_633_nm": 0.02, "colour_CIELAB": {"L*": 77, "a*": -2, "b*": 3, "C*": 3}, "sunlight_absorbed_by_an_opaque_piece_percent": 48, "daylight_through_a_10_nm_film_percent": 28, "width_of_hyperbolic_range_eV": 0.0, "absorption_of_a_small_sphere_in_water_um2_per_um3": {"400 to 700 nm": 19, "700 to 1350 nm": 5.7}, "mean_interband_ε2_from_800_to_2500_nm": 25}, "ground_state": {"method": "r²SCAN", "program": "dft", "energy_above_hull_meV_per_atom": 67, "magnetic_order": "none"}, "notes_on_the_results": {"notes": ["The free electrons' plasma energy is 2.10 eV (2.6 at 33° from c, 1.9 at 10° from a and 1.6 along b). The plasmon is given for light polarised in the direction in which the crystal conducts best. That polarisation's ε₁ first rises through zero at 0.53 eV, but with an ε₂ of 39 that is too damped to count as a plasmon. The lowest zero that is sharp, or has little loss, is the plasmon at 9.34 eV.", "For light polarised in the direction in which the crystal conducts best, the ε₂ of the transitions between bands is already over 1 at 0.3 eV, the lowest energy that is looked at, so no onset is given. A clear window, in which it stays under 1 just above the plasmon, is looked for only where the plasmon lies under 5 eV.", "At 633 nm, by axis, ε is −6.6 + 18i at 10° from c, 2.6 + 16i along b and 3.0 + 15i at 13° from a. Depending on the polarisation, the reflectance runs from 46 to 60%, a contrast of 14 points.", "The absorption of a small sphere of it in water has no strong, clear peak between 0.5 and 5 eV, but rises to 138 μm² per μm³ by 5 eV. The sphere's plasmon needs ε₁ near −3.5 and a small ε₂.", "From 1.41 eV to 2.33 eV, ε₁ is negative for one polarisation and positive for another, and that is the widest of several such stretches. But to count as hyperbolic it has to be larger in size than ε₂ in both, and no such range is 0.05 eV wide. Within that stretch it comes nearest at 1.79 eV, where ε is −6.9 + 23i at 11° from c and 4.8 + 16i at 11° from a."]}, "run_times": {"this_property": ["r²SCAN single point with independent-particle optics (10 atoms, 192 k-points, 48-point k-mesh for the optics, 151 bands, k·p interpolation between the k-points): 33 s on 16 vCPUs (AMD EPYC)."]}}